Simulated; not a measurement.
{"formula": "Mg2MnCr3S8", "space_group": "R-3m", "property": "magnetic ground state among collinear orders", "method": {"name": "r²SCAN", "program": "dft", "known_error": "On metals of V to Ni other than oxides and halides in our tests, it told rightly whether a magnet has a net moment or is an antiferromagnet in 82 of 96, made strong magnets' net moments 14% too large on average, and gave moments to 13 of 22 that have no magnetic order. Its competing phases and elements may have used one too. Put on one zero, their energies agreed within 0.13 meV per atom in nine of ten, but about one magnetic run in fifty ended in another state."}, "notes": ["The moments are spins alone, and a site's is that within a sphere whose radius is about 0.4 of its atom's shortest bond.", "A label such as S1 counts that element's sites, in the structure's order.", "The polarisation is averaged over about 0.1 eV.", "Without a U, r²SCAN can turn an insulating sulfide or selenide with moments into a metal, as r²SCAN did GaV₄S₈ in our tests, though most such metals had no gap in HSE06 either.", "r²SCAN can give a metal moments that are too large, or that the real one lacks, and can choose the wrong order."], "caution": "Some of these results are doubtful; see the notes after them.", "values": {"magnetic_order": "ferromagnetic", "kind_of_order_is_decided_in_this_method": true, "net_moment_μB_per_formula_unit": 13.0, "magnetisation_T": 0.57, "site_moments_μB": {"Mn": 3.85, "Cr": 2.79, "S1": -0.07, "S2": -0.06}, "spin_polarisation_at_fermi_level_percent": 100, "whole_band_gap_of_the_insulating_spin_eV": 2.02, "list_of_orders": [{"order": "parallel spins", "energy_meV_per_magnetic_atom": 0}, {"order": "Cr opposed to Mn (spins opposed in all of the Cr–Mn pairs at 3.61 Å and none of the Cr–Cr pairs at 6.25 Å)", "energy_meV_per_magnetic_atom": 14.8}, {"order": "spins opposed in 1/6 of the Cr–Mn pairs at 3.61 Å and half of the Cr–Cr pairs at 6.25 Å", "energy_meV_per_magnetic_atom": 17.6}]}, "structure": {"cell": {"a": 7.218, "c": 17.668}, "sites": [["Mg", "6c", 0, 0, 0.3758], ["Mn", "3a", 0, 0, 0], ["Cr", "9d", 0.5, 0, 0.5], ["S", "6c", 0, 0, 0.2378], ["S", "18h", 0.1513, 0.8487, 0.0893]], "relaxed_in": "r²SCAN", "starting_structure": "a calculated one from the Materials Project"}, "ground_state": {"method": "r²SCAN", "program": "dft", "energy_above_hull_meV_per_atom": 26}, "notes_on_the_results": {"notes": ["By their coarse meshes of k-points, the list's energies can be several meV off.", "This is the lowest state found from eight collinear starts. The list's distances and energies, per Mn or Cr atom, are from rougher runs with fewer k-points, on the structure relaxed from parallel spins. With the two compared states relaxed and with the full k-points, the best other state lies 13.6 meV per Mn or Cr atom higher. The list leaves out further states, from +23 up.", "The Mn ions lie on a symmetry axis and, by a rough count from the net moment, may have their d level partly filled, and no run started from a Jahn–Teller distortion that alternates from ion to ion. So r²SCAN could have missed a gap that needs such a distortion, or an order of the orbitals or charges.", "It is a half-metal, with its gap in the minority spin."]}}